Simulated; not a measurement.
{"formula": "Ag4Au3Sn", "space_group": "Immm", "property": "plasma frequency and Fermi velocity", "method": {"name": "r²SCAN", "program": "The DFT code and BoltzTraP2 26.3.1", "known_error": "In our tests on 28 metals, its plasma frequencies missed the measured ones by 13% in the median and were mostly too high, most of all in the magnets Fe and FeSn, at 1.7 and 2.6 times the measured."}, "notes": ["BoltzTraP2 interpolated the bands from 258 irreducible k-points. The sums over the Fermi surface are at 300 K, without spin–orbit coupling. The plasma frequency is Drude's, unscreened. All electrons are taken to have one mean free path λ, which isn't calculated. Correlations that make electrons heavier are left out."], "structure": {"cell": {"a": 4.899, "b": 4.901, "c": 12.159}, "sites": [["Ag", "4i", 0, 0, 0.2472], ["Ag", "4j", 0.5, 0, 0.1272], ["Au", "2a", 0, 0, 0], ["Au", "4j", 0.5, 0, 0.3716], ["Sn", "2c", 0.5, 0.5, 0]], "relaxed_in": "r²SCAN", "starting_structure": "a calculated one from the Alexandria database"}, "values": {"plasma_frequency_eV": 7.08, "rms_fermi_velocity_1e5_m_per_s": 10.8, "resistivity_times_mean_free_path_1e-16_ohm_m2": 10.9, "lowest_plasma_frequency_eV": 6.18, "highest_plasma_frequency_eV": 7.73, "resistivity_times_mean_free_path_along_best_axis_1e-16_ohm_m2": 9.16, "resistivity_times_mean_free_path_along_worst_axis_1e-16_ohm_m2": 13.7}, "ground_state": {"method": "r²SCAN", "program": "dft", "energy_above_hull_meV_per_atom": 77, "magnetic_order": "none"}, "notes_on_the_results": {"notes": ["The plasma frequency is 7.73 eV along a, 7.24 along b and 6.18 along c, with a root mean square of 7.08. On their own k-mesh, these sums have 0.30 states per eV and atom at the Fermi level.", "The resistivity times λ is 9.16 × 10⁻¹⁶ Ω m² along a, 10.8 along b and 13.7 along c, with a harmonic mean of 10.9."]}, "run_times": {"this_property": ["r²SCAN single point with band energies (8 atoms, 288 k-points, bands at 93 k-points): 17 s on 4 vCPUs (AMD EPYC).", "r²SCAN single point with band energies, 2 runs (8 atoms, 288 k-points): 13 s (bands at 258 k-points) and 19 s (bands at 320 k-points) on 16 vCPUs (AMD EPYC).", "BoltzTraP2, band interpolation and Boltzmann transport, 2 runs (8 atoms, 5 bands): 11 s (93 irreducible k-points) and 12 s (258 irreducible k-points) on 4 vCPUs (AMD EPYC).", "Together these used 11 vCPU-minutes."]}}